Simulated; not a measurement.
{"formula": "K3Tl2S4", "space_group": "C2/c", "property": "relaxed structure and formation energy", "method": {"name": "r²SCAN+rVV10", "program": "dft"}, "notes": ["A learned potential took the relaxation's first steps, and DFT finished it. No distortion of lower symmetry was looked for, except any that an order of spins or orbitals brings, so the crystal may be unstable against one.", "The values with spin–orbit coupling rest on a further run, with no atom moved. All the others leave it out.", "The hull is built from a list of measured and predicted phases of these elements, in the same method. Most of those were relaxed by a learned potential and then loosely by DFT, which in a few left the potential's cell as it was.", "Without spin–orbit coupling, which lowers free atoms of Tl, Pb, Bi and Po, the cohesive energy is too high.", "The states at the Fermi level are averaged over about 0.1 eV.", "A label such as K1 counts that element's sites, in the structure's order.", "The formation energy is relative to bcc K, hcp Tl and orthorhombic S₈.", "Our list of phases has no other structure of this formula, so none was compared."], "caution": "Some of these results are doubtful; see the notes after them.", "values": {"formation_energy_eV_per_atom": -0.852, "energy_above_hull_meV_per_atom": 68, "cohesive_energy_eV_per_atom": 3.05, "band_gap_eV": 0.0, "states_at_fermi_level_per_eV_per_atom": 0.48, "unenhanced_sommerfeld_coefficient_mJ_per_K2_per_mol_of_atoms": 1.12, "density_g_per_cm3": 3.98, "volume_Å3_per_atom": 30.32, "magnetic_order": "none", "formation_energy_with_spin_orbit_eV_per_atom": -0.842, "band_gap_with_spin_orbit_eV": 0.0, "states_at_fermi_level_with_spin_orbit_per_eV_per_atom": 0.48, "dimensions_of_bonding": 3, "is_polar": false, "nearest_neighbours_Å": {"Tl–S": 2.6, "K–S": 3.14}, "neighbours": {"K1": "6 S (2 at 3.14, 2 at 3.25 and 2 at 3.29 Å) [KS₆ octahedron, angles 80 to 100°]", "K2": "6 S (4 at 3.19 to 3.27 and 2 at 3.66 to 3.79 Å) and 1 Tl at 3.78 Å [KS₆ octahedron, uneven bonds, angles 79 to 105°]", "Tl": "4 S at 2.60 to 2.68 Å [TlS₄ tetrahedron, angles 99 to 118°]", "S1": "2 Tl at 2.66 and 2.68 Å (81° apart) and 5 K at 3.24 to 3.79 Å", "S2": "2 Tl at 2.60 and 2.61 Å (123° apart) and 4 K at 3.14 to 3.25 Å"}, "shortest_distances_of_other_pairs_Å": {"Tl–Tl": 3.46, "K–Tl": 3.69, "K–K": 3.91}, "lowest_mixture_of_other_formulas": [{"formula": "K3TlS3", "space_group": "P2_1/c", "share_of_atoms": 0.583, "formation_energy_eV_per_atom": -1.063, "structure_is_by_analogy": true}, {"formula": "KTlS2", "space_group": "I4/mcm", "share_of_atoms": 0.333, "formation_energy_eV_per_atom": -0.794, "structure_is_by_analogy": true}, {"formula": "Tl2S", "space_group": "P3", "share_of_atoms": 0.083, "formation_energy_eV_per_atom": -0.418, "structure_is_from": "the Materials Project"}], "energy_above_that_mixture_meV_per_atom": 68}, "structure": {"cell": {"a": 13.528, "b": 10.905, "c": 7.399, "beta": 90.6}, "sites": [["K", "4e", 0, 0.1093, 0.25], ["K", "8f", 0.1179, 0.3701, -0.04], ["Tl", "8f", 0.1956, 0.124, 0.6], ["S", "8f", 0.1155, 0.3304, 0.4685], ["S", "8f", 0.1542, 0.0816, 0.9385]], "relaxed_in": "r²SCAN+rVV10", "before_relaxation": {"source": "a calculated one from the Alexandria database", "space_group": "C2/c", "cell": {"a": 13.894, "b": 10.839, "c": 7.775, "beta": 90.15}, "sites": [["K", "4e", 0, 0.1004, 0.25], ["K", "8f", 0.1185, 0.3708, 0.0145], ["Tl", "8f", 0.1932, 0.1235, 0.5993], ["S", "8f", 0.119, 0.3275, 0.4496], ["S", "8f", 0.153, 0.0817, 0.93]]}}, "notes_on_the_results": {"notes": ["The crystal's relaxation moved far from the starting structure.", "Through its 4 S, Tl shares an edge with 1 Tl, and corners with 2 Tl (Tl–S–Tl 123°). That count leaves out K.", "No lower state came from starting with parallel or opposed spins. The relaxation ended with a net 0.18 μB in its cell of 18 atoms, which counts as only a trace, so the final run had no spin."], "on_the_method": {"known_error": "On compounds with a large volume per atom in our tests, it missed measured formation enthalpies by 0.06 eV per atom and volumes by 1.7% on average. Its competing phases and elements may have used any of our builds. Put on one zero, their energies agreed within 0.13 meV per atom in nine of ten, but about one magnetic run in fifty ended in another state."}}, "run_times": {"relaxation_and_ground_state": ["The learned potential PET-MAD, first guess at the structure, which DFT may not use (18 atoms): 10 s on 4 vCPUs (AMD EPYC).", "r²SCAN+rVV10 single point, 11 runs: from 10 s (18 atoms, 180 k-points) to 91 s (36 atoms, 32 k-points, spin-polarised, light settings) on 16 vCPUs, summing to 4.6 min.", "r²SCAN+rVV10 relaxation, 2 runs (18 atoms, 80 k-points, spin-polarised, 6 steps): 44 to 55 s each on 16 vCPUs (Intel Xeon).", "r²SCAN+rVV10 single point with band energies (18 atoms, 90 k-points, bands at 139 k-points): 28 s on 16 vCPUs (Intel Xeon).", "r²SCAN+rVV10 single point with density of states (18 atoms, 36 k-points, 288-point k-mesh for the density of states): 20 s on 16 vCPUs (Intel Xeon).", "r²SCAN+rVV10+SOC single point with density of states (18 atoms, 36 k-points, 288-point k-mesh for the density of states): 63 s on 16 vCPUs (AMD EPYC).", "Together these used 2.2 vCPU-hours."]}}